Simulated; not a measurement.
{"formula": "Sb2O3", "space_group": "Fd-3m", "property": "band gap", "method": {"name": "HSE06, without phonons or spin–orbit coupling, but for the values that name the coupling", "program": "dft", "known_error": "In our tests on crystals of molecules or rare-gas atoms, HSE06's gap was 2 to 4.6 eV narrower than our G₀W₀'s and 3.8 narrower than one measured band gap, though 0.3 above one edge of absorption."}, "notes": ["The change that spin–orbit coupling makes to the gap is from HSE06 made self-consistent with it."], "values": {"band_gap_eV": 4.14, "gap_type": "indirect", "valence_top_at": "L", "conduction_bottom_at": "Γ", "least_direct_gap_eV": 4.34, "least_direct_gap_at": "Γ", "band_gap_with_spin_orbit_eV": 4.03, "least_direct_gap_with_spin_orbit_eV": 4.25}, "measured": ["The measured optical gap is about 4 eV, for indirect transitions, at an unstated temperature, by optical measurements, taken here to be of the form with space group Fd-3m (quoted by Carey et al., Journal of Solid State Chemistry, 2014).", "A measured optical gap includes the effect of vibrations, which usually narrow it, by as much as 1 eV in the widest gaps. The exciton's binding lowers it too, and only some calculations include that. It can lie above a calculated one where the gap is indirect or forbidden, or where it is read from a Tauc plot, which depends on the kind of transition that is assumed.", "Measured: band gap 4.2 eV (senarmontite).", "Measured on Sb2O3 (Pccn): band gap 3.32 eV (powder, UV-Vis diffuse reflectance).", "Measured on Sb2O3 (Pccn): optical gap 3.32 eV (taking the transition as direct, at an unstated temperature, by diffuse reflectance, on a powder)."], "structure": {"origin_choice": 2, "cell": {"a": 11.096}, "sites": [["Sb", "32e", 0.2409, 0.2409, 0.2409], ["O", "48f", 0.3123, 0.125, 0.125]], "relaxed_in": "r²SCAN+rVV10", "starting_structure": "a measured one from the Crystallography Open Database"}, "ground_state": {"method": "r²SCAN+rVV10", "program": "dft", "energy_above_hull_meV_per_atom": 0, "band_gap_eV": 3.4, "band_gap_with_spin_orbit_eV": 3.31, "magnetic_order": "none"}, "run_times": {"this_property": ["HSE06 single point with band energies, 2 runs (20 atoms, 16 k-points): 7 s (bands at 1 k-point) and 26 s (bands at 4 k-points) on 16 vCPUs.", "HSE06+SOC single point with band energies (20 atoms, 16 k-points, bands at 1 k-point): 75 s on 32 vCPUs (Intel Xeon).", "Together these used 49 vCPU-minutes."]}}